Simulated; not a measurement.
{"formula": "Bi4TeS5", "space_group": "C2/m", "property": "Seebeck coefficient against doping and temperature", "of": {"carriers": "electrons"}, "method": {"name": "Boltzmann equation at a constant relaxation time, on r²SCAN's bands with spin–orbit coupling and without rVV10", "program": "The DFT code and BoltzTraP2 26.3.1", "known_error": "In our tests on 18 doped crystals with gaps under 1 eV in r²SCAN, it missed 76 measured coefficients by 24 μV/K in the median, and nine in ten by under 100. Our checks add no k-points between the lines that a note describes, so a value can occasionally be off by several times what they show, above all where many bands cross near an edge, as in a supercell."}, "notes": ["The undoped values hang on the gap, and the coefficient above all on the assumption that electrons and holes have the same relaxation time.", "Each mass is that of one parabolic band with as many electrons and the same conductivity or Seebeck coefficient. Those are of the electrons alone, and count the undoped crystal's own among them.", "While one sign of carrier conducts, the coefficient depends on how the relaxation time changes with energy, and not on its length. The second set of values has scattering in proportion to the density of states, which in doped crystals missed measurements by more, nearly always falling short, and sometimes had the wrong sign.", "Doping only moves the Fermi level in the static crystal's bands, which is crude at 10²¹ per cm³. Phonon drag and polarons are left out, and whether the crystal can be so doped or so heated isn't calculated.", "The remaining notes are on the crystal's structure and ground state.", "The ground state's two gaps alone don't show whether spin–orbit coupling has inverted the bands.", "Without spin–orbit coupling, the gap in r²SCAN+rVV10 of a compound of Pb, Bi or Po can be far wider than the real one, as it is in PbTe and Bi₂Te₃.", "With spin–orbit coupling a gap in r²SCAN+rVV10 is usually too narrow, unless the bands are inverted, so it needn't be nearer the real one than the gap without."], "caution": "Some of these results are doubtful; see the notes after them.", "structure": {"cell": {"a": 17.809, "b": 4.118, "c": 8.388, "beta": 105.87}, "sites": [["Bi", "4i", 0.186, 0, 0.1182], ["Bi", "4i", 0.4797, 0, 0.7108], ["Te", "2a", 0, 0, 0], ["S", "2c", 0, 0, 0.5], ["S", "4i", 0.338, 0, 0.1209], ["S", "4i", 0.3309, 0, 0.6523]], "relaxed_in": "r²SCAN+rVV10", "starting_structure": "a calculated one from the Alexandria database"}, "values": {"net_doping_per_cm3": [1e+18, 1e+19, 1e+20, 1e+21], "seebeck_coefficient_microvolt_per_K": {"300 K": [-352, -200, -66, null], "600 K": [-153, -207, -120, -51], "900 K": [-124, -138, -149, -71]}, "seebeck_coefficient_with_scattering_by_density_of_states_microvolt_per_K": {"300 K": [-263, -102, -37, null], "600 K": [-198, -175, -70, 10], "900 K": [-155, -150, -96, 1]}, "seebeck_coefficient_by_axis_microvolt_per_K": {"best conducting": {"300 K": [-348, -184, -60, null], "600 K": [-224, -228, -112, -49], "900 K": [-166, -172, -147, -67]}, "second": {"300 K": [-396, -231, -74, null], "600 K": [-234, -260, -130, -52], "900 K": [-190, -198, -165, -73]}, "third": {"300 K": [116, -184, -57, null], "600 K": [352, 341, -93, -83], "900 K": [293, 297, 108, -106]}}, "conductivity_over_relaxation_time_1e18_per_ohm_m_s": {"300 K": [0.28, 2.3, 17, null], "600 K": [1.8, 2.7, 15, 76], "900 K": [6.0, 6.5, 14, 74]}, "conductivity_over_relaxation_time_by_axis_1e18_per_ohm_m_s": {"best conducting": {"300 K": [0.55, 4.5, 27, null], "600 K": [2.9, 4.5, 24, 110], "900 K": [9.0, 9.8, 22, 110]}, "second": {"300 K": [0.25, 2.4, 22, null], "600 K": [1.9, 3.1, 20, 110], "900 K": [7.1, 7.8, 19, 110]}, "third": {"300 K": [0.02, 0.1, 0.56, null], "600 K": [0.71, 0.47, 0.57, 5.9], "900 K": [2.0, 1.8, 1.0, 5.8]}}, "undoped_seebeck_coefficient_microvolt_per_K": {"300 K": -219, "600 K": -141, "900 K": -122}, "undoped_seebeck_coefficient_with_scattering_by_density_of_states_microvolt_per_K": {"300 K": -335, "600 K": -199, "900 K": -156}, "undoped_seebeck_coefficient_by_axis_microvolt_per_K": {"best conducting": {"300 K": -371, "600 K": -220, "900 K": -166}, "second": {"300 K": null, "600 K": -220, "900 K": -189}, "third": {"300 K": null, "600 K": 340, "900 K": 292}}, "undoped_conductivity_over_relaxation_time_1e18_per_ohm_m_s": {"300 K": 0.082, "600 K": 1.8, "900 K": 6.0}, "undoped_conductivity_over_relaxation_time_by_axis_1e18_per_ohm_m_s": {"best conducting": {"300 K": 0.14, "600 K": 2.7, "900 K": 8.9}, "second": {"300 K": 0.069, "600 K": 1.9, "900 K": 7.0}, "third": {"300 K": 0.037, "600 K": 0.75, "900 K": 2.1}}, "undoped_carriers_of_each_sign_per_cm3": {"300 K": 2.4e+17, "600 K": 7.4e+18, "900 K": 3.3e+19}, "fermi_level_above_the_conduction_band_bottom_eV": {"300 K": [-0.04, 0.03, 0.15, null], "600 K": [-0.05, -0.01, 0.13, 0.49], "900 K": [-0.01, 0.0, 0.1, 0.47]}, "conductivity_mass_in_electron_masses": {"300 K": [0.11, 0.12, 0.17, null], "600 K": [0.15, 0.16, 0.19, 0.37], "900 K": [0.19, 0.2, 0.22, 0.38]}, "seebeck_mass_in_electron_masses": {"300 K": [0.4, 0.45, 0.49, null], "600 K": [0.48, 0.48, 0.49, 0.86], "900 K": [0.5, 0.51, 0.51, 0.81]}, "highest_power_factor_over_relaxation_time_1e10_W_per_m_K2_s": {"300 K": 11, "600 K": 23, "900 K": 37}, "doping_at_that_power_factor_per_cm3": {"300 K": 3e+19, "600 K": 6e+19, "900 K": 1e+21}, "seebeck_coefficient_at_that_power_factor_microvolt_per_K": {"300 K": -136, "600 K": -149, "900 K": -71}, "with_a_coefficient_of_at_least_100_microvolt_per_K": {"highest_power_factor_over_relaxation_time_1e10_W_per_m_K2_s": {"900 K": 33}, "doping_at_that_power_factor_per_cm3": {"900 K": 2e+20}, "seebeck_coefficient_at_that_power_factor_microvolt_per_K": {"900 K": -126}}, "gap_of_these_bands_eV": 0.19}, "ground_state": {"method": "r²SCAN+rVV10", "program": "dft", "energy_above_hull_meV_per_atom": 134, "magnetic_order": "none"}, "notes_on_the_results": {"notes": ["The undoped crystal's own electrons and holes change the coefficient by 10 μV/K or more up to 10¹⁸ per cm³ at 300 K, up to 10¹⁹ at 600 K and up to 10²⁰ at 900 K, and the second set's often at heavier doping and lower temperature too. Those values hang on the gap, and on giving electrons and holes the same relaxation time. r²SCAN usually makes a gap too narrow. HSE06 gives these bands a gap of 0.33 eV.", "The bands have a gap of 0.19 eV, against a gap of 0.85 eV without spin–orbit coupling.", "Within 0.3 eV of their bottom, the conduction bands have minima at Γ (one valley), at the zone-boundary point k = (1, 0, 0) (one valley, 0.04 eV higher) and at the zone-boundary point k = (0.5, 0.5, 0) (2 valleys, 0.05 eV higher). Here k is in the reciprocal axes of the conventional cell. Valleys with a barrier of under 15 meV between them count as one. Where two bands cross, the interpolation can make the crossing look like a valley.", "The sums count the calculated bands' states within 1.2 eV of the band edges, with BoltzTraP2's limit on the Fermi function's argument (fd._FD_XMAX) set to 60. For the second set, our script finds the mean squared velocity at each energy in bins of 0.005 meV, on up to eight randomly shifted k-meshes.", "BoltzTraP2 interpolated the bands from 1,511 k-points that symmetry leaves distinct, and misses further points near the edges by about 1 meV. The crystal's lattice planes lie up to 8.6 Å apart, so each k-point near a band edge was put on a line of 12 across the zone, at right angles to those planes. As a check, the sums were repeated with lines of half as many, and with a Fourier series that is smoother from one line to the next, and on a coarser mesh of the interpolated bands, each time with other random shifts. That changes the given tables of Seebeck coefficients and conductivities by 4% or less, with a coefficient's size taken as at least 86 μV/K and at most 500. Any that it changes by over 5%, or doesn't give, is null, as is an axis's coefficient wherever its conductivity is. So is any mass or power factor that rests on one, or itself changes by over 10%, or whose best doping isn't settled.", "A Seebeck coefficient is also null where the Fermi level would lie over 0.5 eV beyond the gap, which wasn't calculated.", "The values without an axis are for grains of all orientations side by side. In so low a symmetry the axes are the conductivity's principal ones, which are found anew at each doping and temperature. It can conduct under 5% as well along the third as it does at best, so the coefficient there is of little use, and a few carriers of the other sign can set it.", "The highest power factor is sought among the dopings of 10¹⁷ to 10²¹ per cm³ that give the coefficient the carriers' own sign, and leave the Fermi level within 0.5 eV of the gap. At 900 K it is still rising at one of those limits. At 900 K its coefficient is under 100 μV/K in size, so the carriers' own conduction of heat would leave a poor thermoelectric."]}, "run_times": {"this_property": ["r²SCAN single point, 2 runs (10 atoms): 9 s (36 k-points) and 11 s (135 k-points) on 4 vCPUs (Intel Xeon).", "r²SCAN single point with band energies, 2 runs (10 atoms, 96 k-points): 11 s (bands at 66 k-points) and 29 s (bands at 157 k-points) on 4 vCPUs (AMD EPYC 9R45).", "r²SCAN+SOC single point with band energies, 4 runs (10 atoms, 80 k-points): from 19 s (bands at 40 k-points) to 73 s (bands at 181 k-points) on 16 vCPUs (AMD EPYC), summing to 3.2 min.", "r²SCAN+SOC single point with band energies, 4 runs (10 atoms, 80 k-points): from 50 s (bands at 233 k-points) to 2.1 min (bands at 232 k-points) on 16 vCPUs (Intel Xeon), summing to 6.4 min.", "BoltzTraP2, band interpolation and Boltzmann transport, 4 runs (10 atoms, 9 bands): from 27 s to 78 s (both of those: 1,511 irreducible k-points) on 4 vCPUs (AMD EPYC), summing to 3.6 min.", "BoltzTraP2, band interpolation and search for valleys (10 atoms, 9 bands, 587 irreducible k-points): 19 s on 4 vCPUs (AMD EPYC).", "Together these used 2.9 vCPU-hours."]}}